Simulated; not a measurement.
{"formula": "Co5Al2GeB2", "space_group": "P4/mbm", "property": "Bader charges", "method": {"name": "r²SCAN, with Bader's analysis of the density", "program": "our DFT code", "known_error": "In our tests on over 100 crystals, our DFT code's and VASP's mean charges of an element differed by 0.01 e in the median, and by about 0.3 e at most, in perchlorates, where our DFT code's match a calculation with all the electrons."}, "notes": ["Sites are numbered by element in the order of the structure's list, and are given only where an element's atoms differ by 0.05 e or more.", "A Bader charge is not an oxidation state: in a salt it's usually smaller, and in an alloy it also counts how the atoms share the space.", "Our own script averages the atoms' charges, and gives any maximum of the density on a bond between two like atoms of a non-metal or metalloid to those atoms.", "Electrons between the atoms, as in an electride, count as an atom's unless the density has a maximum there.", "The remaining notes are on the crystal's structure and ground state.", "r²SCAN puts the magnetic metals Cr, Fe and Co too low in energy beside many of their compounds, so one that has been made can seem unstable, most of all where that element is among its competing phases."], "caution": "The crystal's structure or ground state is in some doubt; see the notes after the results.", "structure": {"cell": {"a": 8.482, "c": 2.793}, "sites": [["Co", "2c", 0, 0.5, 0.5], ["Co", "8j", 0.0739, 0.2146, 0.5], ["Al", "4g", 0.1736, 0.6736, 0], ["Ge", "2a", 0, 0, 0], ["B", "4g", 0.3761, 0.8761, 0]], "relaxed_in": "r²SCAN", "starting_structure": "a calculated one from the Alexandria database"}, "values": {"mean_charges_e": {"Co": -0.6, "Al": 2.11, "Ge": -0.01, "B": -0.61}, "charges_of_unlike_sites_e": {"Co1": -0.82, "Co2": -0.54}, "mean_basin_volumes_Å3": {"Co": 12.2, "Al": 5.2, "Ge": 12.6, "B": 8.2}}, "ground_state": {"method": "r²SCAN", "program": "our DFT code", "energy_above_hull_meV_per_atom": 35, "magnetic_order": "ferromagnetic", "kind_of_order_is_decided_in_this_method": false}, "notes_on_the_results": {"notes": ["The remaining notes are on the crystal's structure and ground state.", "The magnetic order is undecided, since the lowest states are too close to rank with confidence. DFT often gives a metal weak moments that the real one lacks, so this one's may not be real."]}, "run_times": {"this_property": ["Our DFT code, r²SCAN single point with Bader charges (20 atoms, 450 k-points, spin-polarised): 47 s on 16 vCPUs (AMD EPYC)."]}}